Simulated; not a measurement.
{"formula": "TaCoSi", "space_group": "Pnma", "property": "orbital make-up of the electronic states", "method": {"name": "r²SCAN, with Löwdin's projections of the states", "program": "our DFT code", "known_error": "In our tests on 61 crystals, our DFT code and VASP agreed within 0.05 eV on a centre and 1 point on a share nine times in ten, but another choice of orbitals often changes a share by 10 to 60% of itself, and typically moves a centre by 0.1 eV, or by 0.3 for an early metal's d and 0.7 for a metal's p."}, "notes": ["Our DFT code projects the states on free atoms' orbitals, made orthogonal by Löwdin's method, and our own script averages over energy, so counts and shares are approximate.", "A shell's centre is the mean energy of the middle 80% of its filled states, over all its element's atoms, and its marks are the means around their 10% and 90% points. Its count includes its share of the bonds, so a formally empty shell has one too.", "Energies are from the Fermi level, and states are counted down to −12 eV, or −17 for Ta 5d and Si 3p. A shell may have gaps between its marks, so its centre is a mean and needn't be a level. Weight in a distant band can pull a mark far out, and the centre too.", "Densities of states are of both spins, and are converged to about 5%, except beside narrow peaks and in dips. Those at the Fermi level are averaged over about 0.1 eV, so beside a steep edge they take in its tail.", "The rest of the states lies in shells that aren't named, such as most elements' outer s, or in no orbital, as between the atoms. Most metals' empty p shells aren't projected on, so their neighbours' counts and shares take in part of that weight.", "These states are calculated without spin–orbit coupling, which would split Ta 5d."], "structure": {"cell": {"a": 6.179, "b": 3.631, "c": 6.972}, "sites": [["Ta", "4c", 0.0193, 0.25, 0.1799], ["Co", "4c", 0.1404, 0.25, 0.564], ["Si", "4c", 0.2756, 0.25, 0.883]], "relaxed_in": "r²SCAN", "starting_structure": "a calculated one from the Materials Project"}, "values": {"filled_shells": {"Ta 5d": {"electrons_per_atom": 4.2, "centre_eV": -3.02, "lower_mark_eV": -7.0, "upper_mark_eV": -0.7}, "Co 3d": {"electrons_per_atom": 8.0, "centre_eV": -2.18, "lower_mark_eV": -4.3, "upper_mark_eV": -0.8}, "Si 3p": {"electrons_per_atom": 3.0, "centre_eV": -4.3, "lower_mark_eV": -6.7, "upper_mark_eV": -1.8}}, "states_at_the_fermi_level_per_eV_per_atom": 0.22, "mean_states_per_eV_per_atom_in_ranges_from_the_fermi_level": {"−1.5 to 0 eV": 0.89, "−0.3 to 0 eV": 0.37, "0 to 0.3 eV": 0.2, "0 to 1.5 eV": 0.51}, "shares_at_the_fermi_level_percent": {"Co 3d": 55, "Ta 5d": 36, "Si 3p": 5, "the rest": 3}, "states_at_the_fermi_level_per_eV_per_atom_of_its_element": {"Ta 5d": 0.24, "Co 3d": 0.36, "Si 3p": 0.033}}, "ground_state": {"method": "r²SCAN", "program": "our DFT code", "energy_above_hull_meV_per_atom": 0, "magnetic_order": "none"}, "notes_on_the_results": {"notes": ["Within 1.5 eV of the Fermi level the density of states, per eV and atom and averaged over about 0.1 eV, is highest (1.62) at −1.45 eV. It stays above half of that from −1.68 to −0.88 eV. Within 1.5 eV of the Fermi level it is lowest (0.17) at +0.10 eV."]}, "run_times": {"this_property": ["Our DFT code, r²SCAN single point with density of states (12 atoms, 300 k-points, 1,980-point k-mesh for the density of states): 28 s on 16 vCPUs (AMD EPYC)."]}}